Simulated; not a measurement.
{"formula": "FePtSb4", "space_group": "P2/m", "property": "Bader charges", "method": {"name": "r²SCAN, with Bader's analysis of the density", "program": "our DFT code", "known_error": "In our tests on over 100 crystals, our DFT code's and VASP's mean charges of an element differed by 0.01 e in the median, and by about 0.3 e at most, in perchlorates, where our DFT code's match a calculation with all the electrons."}, "notes": ["Sites are numbered by element in the order of the structure's list, and are given only where an element's atoms differ by 0.05 e or more.", "A Bader charge is not an oxidation state: in a salt it's usually smaller, and in an alloy it also counts how the atoms share the space.", "Our own script averages the atoms' charges, and gives any maximum of the density on a bond between two like atoms of a non-metal or metalloid to those atoms.", "Electrons between the atoms, as in an electride, count as an atom's unless the density has a maximum there.", "The values leave out spin–orbit coupling.", "The remaining notes are on the crystal's structure and ground state.", "r²SCAN puts the magnetic metals Cr, Fe and Co too low in energy beside many of their compounds, so one that has been made can seem unstable, most of all where that element is among its competing phases.", "r²SCAN can give a metal moments that are too large, or that the real one lacks, and can choose the wrong order."], "values": {"mean_charges_e": {"Fe": 0.04, "Pt": -0.88, "Sb": 0.21}, "charges_of_unlike_sites_e": {"Sb1": 0.3, "Sb2": 0.12}, "mean_basin_volumes_Å3": {"Fe": 13.5, "Pt": 22.5, "Sb": 24.5}}, "structure": {"cell": {"a": 5.486, "b": 3.742, "c": 6.527, "beta": 89.51}, "sites": [["Fe", "1a", 0, 0, 0], ["Pt", "1h", 0.5, 0.5, 0.5], ["Sb", "2m", 0.1927, 0, 0.6466], ["Sb", "2n", 0.2889, 0.5, 0.1314]], "relaxed_in": "r²SCAN", "starting_structure": "a calculated one, made by putting other elements into a structure from the Materials Project or the Crystallography Open Database and relaxing it with the learned potential PET-OMat"}, "ground_state": {"method": "r²SCAN", "program": "our DFT code", "energy_above_hull_meV_per_atom": 52, "magnetic_order": "antiferromagnetic"}, "run_times": {"this_property": ["Our DFT code, r²SCAN single point with Bader charges (12 atoms, 336 k-points, spin-polarised): 71 s on 16 vCPUs (Intel Xeon)."]}}